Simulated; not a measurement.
{"step": "HCN* → CH* + N*", "face": "CoSi₂(110)", "about": "Part of a network of reactions for the thermal atomic layer deposition of CoSi2 on itself. The slab was cut from the crystal at rev-vdW-DF2's lattice (a = 5.349 Å), and is 7.6 Å thick, with its lowest 60% of atoms held and Co and Si outermost. In rev-vdW-DF2 its surface energy is 16% above that of the lowest face that was tried, (111), at chemical potentials midway between those of the film's equilibria with its two neighbouring solids. In rev-vdW-DF2's tests of this slab with Cl, CO and an adatom, a finer k-mesh than the energies' moved an energy of adsorption by up to 0.03 eV (1.8%), a wider cell (where the site was the same) by 0.02 eV (1.3%), and more held layers by 0.03 eV (1.8%), where the percentages are of those energies' mean size.", "method": "Plane-wave PAW DFT in our DFT code. rev-vdW-DF2 made the structures and vibrations, from starts that learned potentials proposed, and r²SCAN+rVV10, optB88-vdW and RPBE are single points on those structures. optB88-vdW is close kin to rev-vdW-DF2, so their agreement shows little, and RPBE has no dispersion, so it binds large fragments too weakly. A star marks what is adsorbed. Each fragment is alone in its cell on a clean face, where a film that grows is crowded and rough. Energies are electronic, with no zero-point energy unless they say so. The slab is Co30Si60, with its lowest 54 atoms held, in a cell of 1.21 nm² by 22.5 Å, with a dipole correction. Its k-mesh is 2×2 shifted for structures and 3×3 shifted for energies, which are extrapolated from a Gaussian smearing of 0.2 eV. Each energy had a search for lower electronic states. rev-vdW-DF2's also tested for a magnet, and the other methods have spin only where it found one. Wavenumbers are with the slab held still, so by the reduced mass the stretch of a bond to one of its atoms is too low, by up to about half where that atom is much the lighter. Reactants and products are each at their lowest found, and apart, from runs that aren't among those timed here. Free molecules and solids were relaxed in rev-vdW-DF2 too, in cells and meshes of their own, and each method has one cutoff for them and the slab. Atoms count as bonded within 1.22 times the sum of their covalent radii plus 0.1 Å, and hollows of different stacking aren't told apart.", "search": "The learned potential PET-MAD began 18 scans and 40 guesses with the bonds half made, and refined the lowest, which it also tried at 24 other places. Another learned potential climbed from 32 copies of the lowest tops. DFT tried 2 of the lowest paths, and a lower one may exist. Moves between sites and conformers are taken to be faster than the step. One calculator jumped between all these structures, which is the likely cause of any warning on its trajectory's energy.", "known_errors": ["Against 15 barriers of small molecules on Ru, Rh, Ir and NiAl, derived from measurements (three are those of functionals that match molecular beams, one of them RPBE), the mean absolute error was 0.41 eV (46% of the mean size) in rev-vdW-DF2, 0.50 (55%) in r²SCAN+rVV10, 0.35 (39%) in optB88-vdW and 0.16 (18%) in RPBE. On average rev-vdW-DF2 put the 7 from the gas 0.56 eV (77%) too low, the 5 splittings on the surface 0.29 eV (31%) too low and the 3 recombinations 0.28 eV (22%) too high. In rev-vdW-DF2, 29 differences between them of over 0.2 eV (0.87 on average) were 58% off, and 86% had the right sign. So rev-vdW-DF2 missed our pass mark (0.2 eV and 25%, with differences under 50% off and 85% right in sign). RPBE met it. Trends between faces are barely tested. No measured case had a halogen, a precursor or a large ligand, or was on Mo or a silicide.", "A random 162 steps were searched again on PET-MAD alone, about three times as hard and from another seed. In rev-vdW-DF2 its top was over 0.1 eV lower (about 14% of a typical barrier) in 24, and that much higher in 11. Only 10 of the lower ones were converged saddles that lead to the products, and those were at most 0.5 eV lower.", "As a test of the program alone, VASP made r²SCAN+rVV10 single points on the same structures for 1099 steps of smaller fragments without spin. Its barriers differed from our DFT code's by a mean 0.004 eV (0.6% of their mean size), and by at most 0.03."], "outcome": "The top is a saddle that was converged on DFT's forces, with a negative curvature along its mode. DFT relaxations from its two sides gave the structures before and after it. Those could stop at 0.05 eV/Å, so either may be a shelf and no true minimum.", "top_above_the_reactants_eV": {"rev-vdW-DF2": 1.0, "r²SCAN+rVV10": 1.11, "optB88-vdW": 0.92, "RPBE": 1.12, "range": "0.20 eV, 19% of their mean size (0.19 eV without RPBE)"}, "top_above_the_free_molecule_eV": {"rev-vdW-DF2": -0.46, "r²SCAN+rVV10": -0.64, "optB88-vdW": -0.47, "RPBE": 0.34, "range": "0.98 eV, 205% of their mean size (0.18 eV without RPBE)", "signs": "differ, but only by RPBE's"}, "reaction_energy_eV": {"rev-vdW-DF2": -0.21, "r²SCAN+rVV10": -0.38, "optB88-vdW": -0.28, "RPBE": -0.14, "range": "0.24 eV, 95% of their mean size (0.17 eV without RPBE)", "signs": "agree"}, "rates": {"about": "By transition-state theory, at kT/h over the highest in free energy of the top and the two sides, with no tunnelling, diffusion or count of equivalent paths. Where two fragments meet, a constant is per site, and is to be multiplied by both coverages. The adsorbate's atoms vibrate harmonically on a rigid slab, with imaginary modes and those under 50 cm⁻¹ raised to that, which understates the entropy of what is loosely bound.", "°C": [200, 300, 400], "forward": {"rev-vdW-DF2_zero_point_change_to_the_top_eV": -0.06, "rev-vdW-DF2_prefactor_over_the_top_at_300_°C_per_s": "7.0e+12", "log10_rate_constant_per_s": {"rev-vdW-DF2": [2.8, 4.6, 5.9], "r²SCAN+rVV10": [1.6, 3.6, 5.0], "optB88-vdW": [3.6, 5.3, 6.5], "RPBE": [1.5, 3.6, 5.0], "range": [2.1, 1.7, 1.5], "range_without_RPBE": [2.0, 1.7, 1.5]}}, "backward": {"rev-vdW-DF2_zero_point_change_to_the_top_eV": -0.04, "rev-vdW-DF2_prefactor_over_the_top_at_300_°C_per_s": "6.7e+12", "log10_rate_constant_per_s": {"rev-vdW-DF2": [0.3, 2.5, 4.1], "r²SCAN+rVV10": [-2.8, 0.0, 1.9], "optB88-vdW": [0.4, 2.6, 4.1], "RPBE": [-0.2, 2.1, 3.7], "range": [3.2, 2.6, 2.2], "range_without_RPBE": [3.2, 2.6, 2.2]}}, "from_the_gas": {"about": "Of an ideal gas that is trapped at every collision, and then either leaves or takes this step, on 15 sites a nm².", "collisions_per_site_and_s_at_10_Pa": [16000.0, 14000.0, 13000.0], "log10_chance_per_collision": {"rev-vdW-DF2": [-0.1, -0.4, -0.8], "r²SCAN+rVV10": [0.0, 0.0, -0.1], "optB88-vdW": [-0.1, -0.4, -0.8], "RPBE": [-7.9, -7.2, -6.7], "range": [7.9, 7.2, 6.6], "range_without_RPBE": [0.1, 0.4, 0.7]}}}, "in_rev-vdW-DF2": {"apart": {"HCN*": "C to 1 Co and 1 Si; N to 1 Co and 1 Si", "CH*": "C to 2 Co and 2 Si", "N*": "N to 1 Co and 2 Si"}, "along_the_path": {"before": {"eV_against_the_top_on_the_structures_mesh": -0.76, "parting_C1–N3_Å": 1.43, "bonded": "C to 1 Co and 2 Si; N to 2 Si"}, "top": {"eV_against_the_top_on_the_structures_mesh": 0.0, "parting_C1–N3_Å": 2.18, "bonded": "C to 1 Co and 2 Si; N to 1 Co and 2 Si"}, "after": {"eV_against_the_top_on_the_structures_mesh": -0.23, "parting_C1–N3_Å": 3.05, "bonded": "C to 1 Co and 1 Si; N to 1 Co and 2 Si"}}, "at_the_top": {"bonds_to_the_slab_Å": {"C1–Co(s)": [1.84], "C1–Si(s)": [1.89, 2.42], "N3–Si(s)": [1.7, 1.71], "N3–Co(s)": [2.2]}, "own_bonds_Å": {"C1–H2": 1.09}, "bader_charge_e": -2.61, "bader_charges_e": {"C1": -0.91, "H2": 0.1, "N3": -1.8}, "work_function_eV": {"clean": 5.09, "with_it": 4.97}, "d_band_centre_of_the_bonded_atoms_when_clean_eV": -1.32, "largest_move_of_a_slab_atom_Å": 0.29, "wavenumbers_cm-1": "248i 275 326 458 589 676 857 896 3070", "structure_Å": "C1 0.00 0.00 1.06; H2 -0.18 -0.33 2.09; N3 -0.60 -1.99 0.40; Co(s) 1.51 0.28 0.03; Si(s) 1.05 -1.92 0.01; Si(s) -0.64 1.52 0.14; Co(s) -0.51 -2.28 -1.78; Si(s) -2.02 -2.86 0.00"}}, "notes": ["No barrier was sought between the gas and its adsorbed state."], "run_times": ["a search for a fragment's poses with the learned potential PET-MAD (93 atoms): 218 s on 16 vCPUs (AMD EPYC).", "a search for a step's saddles with the learned potential PET-MAD (93 atoms): 721 s on 16 vCPUs (Intel Xeon).", "rev-vdW-DF2 search for a saddle and its ends in our DFT code, with the learned potential PET-MAD choosing the steps (93 atoms): 895 s on 16 vCPUs (AMD EPYC).", "rev-vdW-DF2 relaxation of a slab in our DFT code (90 atoms): 25 s on 16 vCPUs (AMD EPYC).", "rev-vdW-DF2 single point on a slab in our DFT code, with a search for lower electronic states, 3 runs (90 to 93 atoms): 28 to 1,028 s each on 16 vCPUs (AMD EPYC, Intel Xeon).", "r²SCAN+rVV10 single point on a slab in our DFT code, with a search for lower electronic states, 2 runs (90 to 93 atoms): 215 to 234 s each on 16 vCPUs (Intel Xeon).", "optB88-vdW single point on a slab in our DFT code, with a search for lower electronic states, 2 runs (90 to 93 atoms): 46 to 156 s each on 16 vCPUs (Intel Xeon).", "RPBE single point on a slab in our DFT code, with a search for lower electronic states, 2 runs (90 to 93 atoms): 50 to 62 s each on 16 vCPUs (Intel Xeon).", "searches for saddles and their ends with a learned potential, and not DFT (93 atoms): 13 s on one shared H100.", "rev-vdW-DF2 force constants of an adsorbate by finite differences in our DFT code (93 atoms): 824 s on 16 vCPUs (Intel Xeon)."]}